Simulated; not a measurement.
{"material": "amorphous SiO₂/largely crystalline HfO₂ with an oxide layer of 50% Mg and 50% V, at 3.6×10¹⁴ cations/cm²", "family": "thinner and thicker dipole layers between amorphous silica and largely crystalline hafnia", "design": {"dopant": "V", "codopant": "Mg", "share": 50, "cations": 4}, "added_cations_1e14_per_cm2": {"Mg": 1.81, "V": 1.81}, "method": "Learned potentials made this structure. NEP89 quenched the two films, and PET-MAD relaxed them, and then, with every mass set to 25 u, melted the middle of the stack at 5000 K, held it at 3200 K for 4.5 ps, cooled it to 1400 K in 9 ps and then to 100 K, and relaxed it. r²SCAN at 500 eV (PAW, Γ point, dipole correction) then relaxed it for up to 12 steps, towards 0.12 eV/Å. Atoms tagged 0 stayed where the potentials put them, and those tagged 2 moved as one body. The undoped stacks' and crystalline oxides' values were calculated beforehand in the DFT code, with the same PAW files. A threshold shift is the vacuum step of a blank, which is the same stack with a layer of HfO₂, less this stack's. The blank's layer has as many cations as this one. What HSE06 adds to the blank is taken from a blank with eight. No cell was tested for whether bonds still join the silica to the hafnia.", "check_against_measurements": "At this dose the method failed its check. With La, Al and Y, mean shifts from the blank were 0.165 V off, where predicting no shift gives 0.166, though the three came out in the measured order. From the stack with no layer, which wasn't the check's zero, they were 0.05 V off. The measured values were interpolated or scaled from other doses, and the other elements and quantities are unchecked at this one. Measured with Mg alone, in other stacks: −0.2 V (Ritzenthaler et al., ICICDT 2015) and −0.5 V (Sato et al., VLSI Symposium 2008), both at unknown doses. No measured shift was compared for V.", "limits": "There is no silicon channel, gate metal or fixed charge, and the layer was put at the interface by hand. The potentials have no explicit long-range electrostatics. PET-MAD's energies favour large dipoles more than r²SCAN's do, so it probably exaggerates differences between layers. The slab's free faces can set its gap. The melt's height is fixed by an assumed volume for each oxide, which the added thickness mostly repeats.", "note": "This is one small glass. Its step scatters from glass to glass by 0.6 to 1.2 V, depending on the layer, so only the mean of many is a prediction. A state's shares are as the DFT code divides it among the atoms, and another division would give other shares.", "zero_of_the_shifts": "The blank only adds HfO₂ to HfO₂, which should shift nothing, yet its vacuum step lies 0.21 ± 0.05 V from that of the stack with no layer, for an unknown cause. So the zero of these shifts is unsure by about that much, and those from the blank were mostly more negative than the measured ones. This layer's mean shift is negative from the blank and positive from the stack with no layer, so the calculation doesn't show which way it moves a threshold.", "threshold_shift_of_all_cells_V": {"mean": -0.188, "standard_error": 0.069, "cells": 125, "mean_from_the_stack_with_no_layer": 0.022}, "r2SCAN": {"vacuum_step_hafnia_less_silica_eV": -1.485, "slab_gap_eV": 2.082, "highest_filled_state_shares": {"O": 0.94, "Si": 0.04, "Hf": 0.01, "Mg": 0.01, "V": 0.0}, "lowest_empty_state_shares": {"O": 0.27, "Si": 0.0, "Hf": 0.03, "Mg": 0.0, "V": 0.7}, "threshold_shift_V": -0.38, "largest_force_left_eV_per_angstrom": 0.225, "dopants": {"Mg": {"effective_coordination_number": 3.8, "oxygen_bond_angstrom": 1.984, "share_of_its_oxygens_on_Si": 0.12, "share_of_its_oxygens_on_Hf": 0.88}, "V": {"effective_coordination_number": 4.01, "oxygen_bond_angstrom": 1.739, "share_of_its_oxygens_on_Si": 0.0, "share_of_its_oxygens_on_Hf": 1.0}}, "Si_O_Si_bridges": 45, "oxygens_on_one_Si": 6, "O_O_bonds": 0}, "structure_from_the_learned_potentials": {"cell_angstrom": [10.5, 10.5, 28.0], "elements": "O Si O O Si Si O O O O O Si O Si O Si O O Si O O O O Si Si O Si O Si O Si O O O Si Si O O Si O O O Si O Si O Si Si Si O O O Si Si O O O Si O O O O O O O Si O O O O O O O O O Hf Hf O O O O O O O O Hf O O O O O O O Hf O O O O O O Hf Hf O O O O Hf O Hf Hf O O O Hf Hf O O O O Hf O O O Hf O Hf O O O Hf Hf Hf O Hf O Hf O Hf Hf Hf Hf O O Hf O O O Mg Mg O V O O V O", "tags": "10000011001001100010110110111100101010111001000100110000111000100000101021221112222212211222121221111221111112211112122111212222222222111122111111111111111", "positions_angstrom": [[8.526, 9.261, 9.759], [5.124, 1.172, 6.372], [5.323, 3.706, 8.71], [8.865, 1.651, 6.075], [7.66, 2.62, 6.594], [10.136, 1.412, 7.045], [0.065, 2.21, 13.151], [3.714, 0.342, 10.631], [8.237, 4.099, 6.342], [4.528, 6.225, 8.716], [10.291, 10.409, 12.177], [8.641, 9.618, 8.202], [7.549, 8.554, 5.351], [3.806, 0.176, 12.256], [5.149, 1.003, 12.686], [0.167, 6.698, 8.736], [8.772, 8.165, 7.5], [3.753, 8.69, 9.177], [2.862, 9.99, 9.555], [9.89, 0.076, 7.924], [9.418, 5.568, 12.576], [2.316, 0.692, 12.87], [0.75, 8.021, 7.94], [10.204, 5.336, 11.203], [0.317, 0.487, 10.712], [2.434, 0.303, 8.236], [7.34, 8.648, 10.729], [2.432, 6.764, 18.094], [2.764, 4.482, 11.596], [3.194, 4.253, 10.042], [5.025, 7.752, 8.761], [9.002, 6.321, 5.532], [6.272, 1.909, 10.462], [10.246, 2.674, 8.074], [9.409, 1.032, 13.139], [6.013, 2.256, 8.907], [1.116, 1.911, 10.357], [3.163, 4.462, 7.313], [10.234, 2.604, 9.705], [1.257, 5.143, 11.686], [6.619, 9.953, 11.348], [3.552, 1.296, 5.992], [1.809, 5.321, 7.011], [2.539, 3.178, 12.554], [9.44, 5.14, 6.56], [1.423, 5.681, 8.564], [2.34, 0.419, 6.626], [1.705, 2.135, 13.45], [8.935, 7.883, 5.892], [7.305, 10.165, 7.478], [1.372, 9.763, 10.337], [2.0, 2.158, 15.013], [4.047, 4.688, 8.705], [1.264, 8.144, 6.391], [5.156, 1.198, 8.01], [0.493, 4.634, 6.29], [6.226, 7.911, 9.806], [6.539, 0.985, 11.777], [9.415, 1.241, 10.189], [9.471, 5.82, 8.038], [0.996, 1.225, 6.221], [10.416, 8.448, 5.487], [0.004, 3.25, 16.788], [2.024, 6.709, 6.144], [6.22, 2.295, 5.882], [6.49, 9.203, 6.43], [7.465, 2.416, 8.198], [5.609, 8.139, 7.285], [10.247, 6.716, 10.289], [2.268, 9.375, 6.104], [9.795, 4.009, 10.335], [5.518, 10.246, 5.695], [4.51, 5.278, 22.599], [0.006, 5.44, 18.876], [6.994, 0.027, 20.832], [8.469, 3.527, 22.219], [6.925, 8.451, 17.294], [7.758, 5.442, 14.932], [7.86, 8.333, 15.361], [1.744, 3.524, 20.833], [4.512, 8.776, 22.596], [6.991, 3.528, 20.836], [9.717, 3.536, 20.631], [4.512, 1.777, 22.596], [8.364, 7.226, 18.314], [5.879, 5.278, 21.126], [4.47, 0.029, 20.639], [3.892, 5.352, 12.303], [6.111, 0.068, 17.009], [1.744, 7.024, 20.835], [2.07, 1.772, 22.646], [9.764, 1.779, 22.585], [8.422, 1.673, 18.156], [0.631, 5.274, 21.118], [6.467, 2.715, 16.357], [7.324, 8.778, 22.647], [2.069, 5.272, 22.648], [7.945, 4.463, 17.813], [4.68, 5.035, 15.301], [0.639, 0.118, 16.976], [1.62, 2.121, 16.971], [0.634, 8.773, 21.116], [4.466, 7.029, 20.641], [5.74, 1.82, 18.897], [2.651, 3.863, 17.397], [3.116, 7.052, 15.643], [9.922, 0.114, 18.513], [0.417, 1.874, 18.992], [6.578, 4.962, 16.429], [0.634, 1.773, 21.115], [7.325, 1.776, 22.646], [3.196, 1.459, 18.217], [10.498, 7.513, 16.84], [2.062, 8.221, 16.842], [4.516, 10.478, 18.517], [2.07, 8.775, 22.647], [3.556, 9.151, 12.721], [6.993, 7.027, 20.837], [1.747, 0.025, 20.83], [7.87, 7.033, 13.746], [7.924, 1.417, 12.563], [0.283, 8.717, 19.016], [9.763, 5.28, 22.592], [9.545, 3.595, 18.409], [9.764, 8.776, 22.587], [8.47, 7.025, 22.22], [4.464, 3.532, 20.641], [9.717, 7.028, 20.631], [7.322, 5.277, 22.649], [3.215, 3.523, 22.225], [8.47, 0.026, 22.217], [5.882, 1.776, 21.125], [9.72, 0.028, 20.631], [3.217, 0.023, 22.222], [5.893, 8.94, 18.991], [4.153, 6.457, 13.925], [1.372, 9.233, 15.05], [3.634, 5.547, 17.091], [3.216, 7.023, 22.225], [5.882, 8.778, 21.124], [1.526, 8.95, 13.17], [5.885, 7.214, 13.646], [9.989, 7.915, 13.92], [9.734, 9.197, 15.564], [3.494, 9.373, 17.38], [2.077, 7.108, 13.293], [5.126, 4.719, 18.111], [4.067, 3.175, 18.701], [0.424, 6.198, 13.616], [8.666, 9.637, 17.339], [9.992, 7.091, 18.509], [7.94, 7.736, 11.848], [5.94, 6.849, 16.844], [6.803, 1.595, 17.503], [9.285, 0.338, 14.557]]}, "structure_after_r2SCAN": {"cell_angstrom": [10.5, 10.5, 28.0], "elements": "O Si O O Si Si O O O O O Si O Si O Si O O Si O O O O Si Si O Si O Si O Si O O O Si Si O O Si O O O Si O Si O Si Si Si O O O Si Si O O O Si O O O O O O O Si O O O O O O O O O Hf Hf O O O O O O O O Hf O O O O O O O Hf O O O O O O Hf Hf O O O O Hf O Hf Hf O O O Hf Hf O O O O Hf O O O Hf O Hf O O O Hf Hf Hf O Hf O Hf O Hf Hf Hf Hf O O Hf O O O Mg Mg O V O O V O", "tags": "10000011001001100010110110111100101010111001000100110000111000100000101021221112222212211222121221111221111112211112122111212222222222111122111111111111111", "positions_angstrom": [[8.535, 9.303, 9.763], [5.124, 1.172, 6.372], [5.323, 3.706, 8.71], [8.865, 1.651, 6.075], [7.66, 2.62, 6.594], [10.136, 1.412, 7.045], [0.188, 2.52, 12.955], [3.724, 0.32, 10.658], [8.237, 4.099, 6.342], [4.528, 6.225, 8.716], [10.303, 10.645, 12.212], [8.641, 9.618, 8.202], [7.549, 8.554, 5.351], [3.767, 0.244, 12.293], [5.17, 0.982, 12.704], [0.167, 6.698, 8.736], [8.772, 8.165, 7.5], [3.753, 8.69, 9.177], [2.865, 9.996, 9.564], [9.89, 0.076, 7.924], [9.589, 5.592, 12.627], [2.392, 0.963, 12.887], [0.75, 8.021, 7.94], [10.323, 5.442, 11.244], [0.352, 0.608, 10.704], [2.434, 0.303, 8.236], [7.359, 8.684, 10.716], [2.546, 7.789, 18.014], [2.879, 4.765, 11.591], [3.334, 4.32, 10.1], [5.025, 7.752, 8.761], [9.002, 6.321, 5.532], [6.235, 1.871, 10.449], [10.246, 2.674, 8.074], [9.468, 1.42, 13.048], [6.013, 2.256, 8.907], [1.181, 1.985, 10.301], [3.163, 4.462, 7.313], [10.286, 2.707, 9.699], [1.404, 5.341, 11.452], [6.776, 9.985, 11.482], [3.552, 1.296, 5.992], [1.809, 5.321, 7.011], [2.73, 3.462, 12.55], [9.44, 5.14, 6.56], [1.423, 5.681, 8.564], [2.34, 0.419, 6.626], [1.81, 2.447, 13.372], [8.935, 7.883, 5.892], [7.305, 10.165, 7.478], [1.365, 9.826, 10.394], [2.002, 2.649, 14.948], [4.047, 4.688, 8.705], [1.264, 8.144, 6.391], [5.156, 1.198, 8.01], [0.493, 4.634, 6.29], [6.204, 8.001, 9.818], [6.563, 1.037, 11.796], [9.45, 1.348, 10.196], [9.471, 5.82, 8.038], [0.996, 1.225, 6.221], [10.416, 8.448, 5.487], [0.12, 4.173, 16.628], [2.024, 6.709, 6.144], [6.22, 2.295, 5.882], [6.49, 9.203, 6.43], [7.465, 2.416, 8.198], [5.609, 8.139, 7.285], [10.23, 6.803, 10.273], [2.268, 9.375, 6.104], [9.879, 4.104, 10.346], [5.518, 10.246, 5.695], [4.58, 6.142, 22.464], [0.074, 6.264, 18.758], [7.064, 0.891, 20.697], [8.539, 4.391, 22.083], [6.944, 9.257, 17.228], [7.914, 6.256, 14.986], [7.718, 9.19, 15.271], [1.814, 4.388, 20.698], [4.582, 9.64, 22.461], [7.061, 4.392, 20.701], [9.786, 4.4, 20.496], [4.582, 2.641, 22.461], [8.389, 7.989, 18.188], [5.949, 6.142, 20.991], [4.539, 0.893, 20.504], [3.863, 5.821, 12.287], [6.248, 0.949, 16.892], [1.814, 7.888, 20.7], [2.14, 2.636, 22.511], [9.834, 2.643, 22.45], [8.55, 2.484, 17.938], [0.7, 6.138, 20.983], [6.476, 3.563, 16.188], [7.394, 9.642, 22.512], [2.139, 6.136, 22.513], [7.96, 5.196, 17.753], [4.702, 5.845, 15.28], [0.874, 0.782, 16.954], [1.732, 3.004, 16.876], [0.704, 9.637, 20.98], [4.535, 7.893, 20.505], [5.846, 2.692, 18.757], [2.739, 4.762, 17.263], [3.175, 7.942, 15.554], [10.036, 0.92, 18.359], [0.498, 2.732, 18.814], [6.585, 5.748, 16.404], [0.704, 2.637, 20.98], [7.394, 2.64, 22.511], [3.274, 2.343, 18.136], [10.565, 8.246, 16.767], [2.142, 9.202, 16.719], [4.61, 11.369, 18.353], [2.14, 9.639, 22.511], [3.363, 9.217, 12.754], [7.063, 7.891, 20.701], [1.816, 0.889, 20.695], [7.639, 7.768, 13.769], [7.936, 1.636, 12.497], [0.328, 9.532, 18.908], [9.832, 6.144, 22.457], [9.632, 4.415, 18.267], [9.834, 9.64, 22.452], [8.54, 7.889, 22.084], [4.534, 4.396, 20.506], [9.787, 7.892, 20.496], [7.392, 6.141, 22.514], [3.285, 4.387, 22.09], [8.54, 0.89, 22.081], [5.951, 2.64, 20.99], [9.79, 0.892, 20.496], [3.286, 0.887, 22.087], [5.92, 9.807, 18.875], [3.976, 7.105, 13.816], [1.225, 9.788, 14.876], [3.72, 6.525, 17.039], [3.286, 7.887, 22.09], [5.952, 9.642, 20.989], [1.269, 9.079, 13.1], [5.716, 7.902, 13.586], [9.79, 8.397, 13.9], [9.675, 9.799, 15.494], [3.683, 10.306, 17.09], [1.692, 7.244, 13.506], [5.202, 5.602, 18.074], [4.132, 4.062, 18.581], [-0.047, 6.47, 14.064], [8.743, 10.382, 17.268], [10.029, 7.911, 18.422], [7.938, 7.7, 11.796], [5.928, 7.664, 16.799], [6.9, 2.482, 17.353], [9.339, 0.987, 14.566]]}, "run_times": ["melt and quench of 2 cells with the learned potential PET-MAD, 64 runs (155 atoms): 1,816 to 5,618 s each on 4 vCPUs (AMD EPYC, Intel Xeon).", "r²SCAN relaxation, 128 runs (155 atoms): 90 to 798 s each on 16 vCPUs (AMD EPYC, Intel Xeon).", "HSE06 single point, 4 runs (155 atoms): 434 to 780 s each on 16 vCPUs (AMD EPYC)."]}